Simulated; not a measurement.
{"formula": "CaAl4Te7", "space_group": "Pmn2_1", "property": "Bader charges", "method": {"name": "r²SCAN+rVV10, with Bader's analysis of the density", "program": "our DFT code", "known_error": "In our tests on over 100 crystals, our DFT code's and VASP's mean charges of an element differed by 0.01 e in the median, and by about 0.3 e at most, in perchlorates, where our DFT code's match a calculation with all the electrons."}, "notes": ["A Bader charge is not an oxidation state: in a salt it's usually smaller, and in an alloy it also counts how the atoms share the space.", "Our own script averages the atoms' charges, and gives any maximum of the density on a bond between two like atoms of a non-metal or metalloid to those atoms.", "The values leave out spin–orbit coupling.", "The remaining notes are on the crystal's structure and ground state.", "The gap in r²SCAN+rVV10 is typically 20 to 30% too narrow, by our tests.", "With spin–orbit coupling a gap in r²SCAN+rVV10 is usually too narrow, so it needn't be nearer the real one than the gap without."], "caution": "The crystal's structure or ground state is in some doubt; see the notes after the results.", "values": {"mean_charges_e": {"Ca": 1.52, "Al": 1.98, "Te": -1.35}, "mean_basin_volumes_Å3": {"Ca": 17.7, "Al": 8.4, "Te": 50.2}}, "structure": {"cell": {"a": 17.007, "b": 7.029, "c": 6.906}, "sites": [["Ca", "2a", 0, 0.0642, 0], ["Al", "4b", 0.1212, 0.6464, 0.1997], ["Al", "4b", 0.2494, 0.8417, 0.7089], ["Te", "2a", 0, 0.8105, 0.3619], ["Te", "4b", 0.1133, 0.7179, 0.8295], ["Te", "4b", 0.1146, 0.2921, 0.3098], ["Te", "4b", 0.2451, 0.2023, 0.8231]], "relaxed_in": "r²SCAN+rVV10", "starting_structure": "a calculated one from the Alexandria database"}, "ground_state": {"method": "r²SCAN+rVV10", "program": "our DFT code", "energy_above_hull_meV_per_atom": 59, "magnetic_order": "none"}, "notes_on_the_results": {"notes": ["The basins leave out 2% of the cell, where the density is under 0.001 electrons per bohr³.", "The remaining notes are on the crystal's structure and ground state.", "The ground state's band edges weren't searched for again with spin–orbit coupling, so its gap with that may be too wide."]}, "run_times": {"this_property": ["Our DFT code, r²SCAN+rVV10 single point with Bader charges (24 atoms, 60 k-points): 84 s on 16 vCPUs (Intel Xeon)."]}}